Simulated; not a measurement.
{"formula": "FeV3Sb2(PO4)6", "space_group": "P1", "property": "relaxed structure and formation energy", "method": {"name": "r²SCAN+U (U = 2.5 eV on Fe and 1 eV on V)", "program": "dft", "known_error": "On oxides and halides with a U in our tests, it missed measured formation enthalpies by 0.03 eV per atom and volumes by 1% on average. Its competing phases and elements may have used any of our builds. Put on one zero, their energies agreed within 0.13 meV per atom in nine of ten, but about one magnetic run in fifty ended in another state."}, "notes": ["A learned potential took the relaxation's first steps, and DFT finished it. No distortion of lower symmetry was looked for, except any that an order of spins or orbitals brings, so the crystal may be unstable against one.", "The values with spin–orbit coupling rest on a further run, with no atom moved and the spins started along c. All the others leave it out.", "The hull is built from a list of measured and predicted phases of these elements, in the same method. Most of those were relaxed by a learned potential and then loosely by DFT, which in a few left the potential's cell as it was.", "The energies of the metals with a U, and of O₂, F₂ and Cl₂, each have a shift that is fitted to measured formation enthalpies.", "A label such as V1 counts that element's sites, in the structure's order.", "The formation energy is relative to Fe's fitted energy, V's fitted energy, rhombohedral Sb, black P (measured enthalpies usually start from red P or else from white P, which lies higher) and O₂'s fitted energy.", "In our tests on oxides, the gap in r²SCAN with a U missed measured ones by 0.5 eV on average, and was about as often too wide as too narrow.", "r²SCAN+U can choose the wrong magnetic order, or give one to a crystal that really has none.", "With a U, an order of the d orbitals can distort a crystal far more than it really does."], "caution": "Some of these results are doubtful; see the notes after them.", "structure": {"cell": {"a": 8.574, "b": 8.591, "c": 8.87, "alpha": 61.44, "beta": 89.93, "gamma": 60.08}, "sites": [["Fe", "1a", 0, 0, 0], ["V", "1a", 0.2992, 0.3997, 0.9023], ["V", "1a", 0.5074, 0.9882, 0.5132], ["V", "1a", 0.8011, 0.3997, 0.4021], ["Sb", "1a", 0.1349, 0.7271, 0.4128], ["Sb", "1a", 0.6375, 0.7244, 0.9197], ["P", "1a", 0.1182, 0.4772, 0.219], ["P", "1a", 0.1966, 0.8985, 0.7177], ["P", "1a", 0.4049, 0.8992, 0.2168], ["P", "1a", 0.616, 0.1887, 0.7178], ["P", "1a", 0.6955, 0.1875, 0.219], ["P", "1a", 0.9058, 0.4771, 0.7206], ["O", "1a", 0.0431, 0.104, 0.5484], ["O", "1a", 0.0721, 0.4961, 0.7283], ["O", "1a", 0.0946, 0.6766, 0.2143], ["O", "1a", 0.1463, 0.501, 0.0427], ["O", "1a", 0.1762, 0.8887, 0.8925], ["O", "1a", 0.2262, 0.7054, 0.7252], ["O", "1a", 0.2262, 0.8844, 0.2164], ["O", "1a", 0.2836, 0.283, 0.3867], ["O", "1a", 0.3536, 0.1029, 0.0453], ["O", "1a", 0.3912, 0.8814, 0.7138], ["O", "1a", 0.432, 0.3454, 0.7277], ["O", "1a", 0.4438, 0.8878, 0.3906], ["O", "1a", 0.5409, 0.3073, 0.0478], ["O", "1a", 0.5664, 0.7046, 0.2233], ["O", "1a", 0.5918, 0.0181, 0.7133], ["O", "1a", 0.6513, 0.3073, 0.5459], ["O", "1a", 0.6737, 0.0468, 0.3934], ["O", "1a", 0.7263, 0.344, 0.2263], ["O", "1a", 0.7322, 0.6738, 0.7192], ["O", "1a", 0.7809, 0.0454, 0.8902], ["O", "1a", 0.8507, 0.4979, 0.5471], ["O", "1a", 0.8882, 0.0149, 0.2139], ["O", "1a", 0.9305, 0.4995, 0.2281], ["O", "1a", 0.9354, 0.2824, 0.8918]], "relaxed_in": "r²SCAN+U (U = 2.5 eV on Fe and 1 eV on V)", "before_relaxation": {"source": "a calculated one from the Materials Project", "space_group": "R3", "cell": {"a": 8.705, "c": 22.028}, "sites": [["Fe", "3a", 0, 0, 0], ["V", "3a", 0, 0, 0.2031], ["V", "3a", 0, 0, 0.4961], ["V", "3a", 0, 0, 0.704], ["Sb", "3a", 0, 0, 0.3493], ["Sb", "3a", 0, 0, 0.855], ["P", "9b", 0.0004, 0.7107, 0.5995], ["P", "9b", 0.0427, 0.3754, 0.7662], ["O", "9b", 0.0064, 0.8073, 0.5413], ["O", "9b", 0.0078, 0.2005, 0.0407], ["O", "9b", 0.0192, 0.186, 0.7678], ["O", "9b", 0.0191, 0.8335, 0.2681], ["O", "9b", 0.14, 0.4668, 0.8245], ["O", "9b", 0.1398, 0.6724, 0.3242], ["O", "9b", 0.1684, 0.4811, 0.0976], ["O", "9b", 0.1697, 0.6873, 0.5973]]}}, "values": {"formation_energy_eV_per_atom": -2.311, "energy_above_hull_meV_per_atom": 50, "band_gap_eV": 1.15, "gap_is_direct": true, "least_direct_gap_eV": 1.15, "density_g_per_cm3": 3.59, "volume_Å3_per_atom": 13.13, "magnetic_order": "ferrimagnetic", "kind_of_order_is_decided_in_this_method": false, "net_moment_μB_per_formula_unit": 3.0, "formation_energy_with_spin_orbit_eV_per_atom": -2.308, "band_gap_with_spin_orbit_eV": 1.14, "dimensions_of_bonding": 3, "is_polar": true, "nearest_neighbours_Å": {"P–O": 1.5, "Fe–O": 1.88, "V–O": 1.89, "Sb–O": 2.07}, "neighbours": {"Fe": "6 O (3 at 1.88, 1 at 2.15 and 2 at 2.17 Å) [FeO₆ octahedron, uneven bonds, angles 72 to 103°]", "V1, V2 and V3": "6 O at 1.89 to 2.11 Å [VO₆ octahedron, uneven bonds, angles 74 to 100°]", "Sb1 and Sb2": "6 O (3 at 2.07 to 2.11 and 3 at 2.70 to 2.82 Å) [distorted SbO₃ trigonal pyramid]", "P1, P2, P3, P4, P5 and P6": "4 O at 1.50 to 1.60 Å", "O1, O4, O8, O9, O12, O13, O16, O17 and O21": "1 P at 1.50 to 1.53 Å and 1 V at 1.89 to 2.01 Å (P–O–V 147 to 156°)", "O2, O6, O11, O14, O18 and O23": "1 P at 1.51 to 1.53 Å, 1 V at 2.01 to 2.05 Å (P–O–V 141 to 143°) and 1 Sb at 2.70 to 2.82 Å", "O3, O7 and O22": "1 P at 1.60 Å, 1 Sb at 2.07 to 2.08 Å and 1 Fe at 2.15 to 2.17 Å", "O5, O20 and O24": "1 P at 1.52 to 1.53 Å and 1 Fe at 1.88 Å (P–O–Fe 144 to 145°)", "O10, O15 and O19": "1 P at 1.59 to 1.60 Å, 1 V at 2.09 to 2.11 Å and 1 Sb at 2.10 to 2.11 Å"}, "shortest_distances_of_other_pairs_Å": {"V–Sb": 3.01, "Fe–Sb": 3.06}, "lowest_mixture_of_other_formulas": [{"formula": "VPO4", "space_group": "Cmcm", "share_of_atoms": 0.5, "formation_energy_eV_per_atom": -2.574, "structure_is_from": "the Materials Project"}, {"formula": "SbPO4", "space_group": "P2_1/m", "share_of_atoms": 0.3, "formation_energy_eV_per_atom": -2.124, "structure_is_from": "the Materials Project"}, {"formula": "Fe7(PO4)6", "space_group": "P-1", "share_of_atoms": 0.137, "formation_energy_eV_per_atom": -2.199, "structure_is_from": "the Materials Project"}, {"formula": "FeSb3(PO4)6", "space_group": "R3", "share_of_atoms": 0.063, "formation_energy_eV_per_atom": -2.158, "structure_is_from": "Alexandria"}], "energy_above_that_mixture_meV_per_atom": 50}, "notes_on_the_results": {"notes": ["The crystal's relaxation began in space group R3 with 36 atoms in the primitive cell, and didn't keep that symmetry.", "Through its 6 O, Fe shares a face with 1 Sb, and corners with 6 P. Through its 6 O, each V shares a face with 1 Sb, and corners with 6 P. Through its 6 O, Sb1 shares faces with 1 Fe and 1 V, and corners with 6 P. Through its 6 O, Sb2 shares faces with 2 V, and corners with 6 P. Through its 4 O, each P shares corners with 1 Fe, 3 V and 2 Sb.", "Without a learned potential's first steps, DFT ends in a similar structure, which isn't clearly lower.", "No other structure of this formula was found to lie lower.", "The magnetic order is undecided, since the lowest states are too close to rank with confidence.", "Occupations of the d shells' natural orbitals, out of 1 for each spin, with U = 2.5 eV on Fe and 1 eV on V: Fe, majority 1.00, 0.99 × 4 and minority 0.21 × 2, 0.12, 0.11, 0.09; V3, majority 0.98 × 2, 0.22, 0.20, 0.13 and minority 0.19, 0.18, 0.09, 0.07, 0.06; V2, majority 0.99, 0.98, 0.23, 0.20, 0.14 and minority 0.20, 0.18, 0.10, 0.08, 0.07; V1, majority 0.99, 0.98, 0.22, 0.20, 0.13 and minority 0.19, 0.18, 0.09, 0.07, 0.06.", "The electrons with a U may settle in several states, and this is the lowest that a search found in this cell. The orbitals with a U have less symmetry than the starting structure, and the atoms were free to follow.", "The band gap is direct, at the zone-boundary point k = (0.5, 0, −0.5). Both edges of the gap belong to the minority spin. The conduction bands are as low at the zone-boundary point k = (0.5, 0.5, 0.5), to within 0.01 eV. Here k is in the reciprocal axes of the conventional cell."]}, "run_times": {"relaxation_and_ground_state": ["The learned potential PET-OMat, first guess at the structure, which DFT may not use (36 atoms): 9 s on 4 vCPUs (AMD EPYC).", "r²SCAN+U single point, 2 runs (36 atoms, spin-polarised): 55 s (25 k-points) and 71 s (3×3×3 k-mesh) on 16 vCPUs (AMD EPYC).", "r²SCAN+U search for the lowest filling of the orbitals, 2 runs (36 atoms, 9 k-points, spin-polarised, light settings): 21 to 23 min each on 4 vCPUs (AMD EPYC).", "r²SCAN+U search for the lowest filling of the orbitals, 4 runs (36 atoms, 8 k-points, spin-polarised, light settings): 25 s to 6.8 min each on 16 vCPUs, summing to 12 min.", "r²SCAN+U single point, 96 runs: from 19 s (36 atoms, 3×3×3 k-mesh, light settings) to 6.5 min (72 atoms, 72 k-points, spin-polarised) on 16 vCPUs, summing to 71 min.", "r²SCAN+U relaxation, 19 runs: from 58 s (36 atoms, 16 k-points, spin-polarised, 7 steps) to 7.3 min (36 atoms, 144 k-points, spin-polarised, 7 steps) on 16 vCPUs (AMD EPYC), summing to 54 min.", "r²SCAN+U single point with band energies, 3 runs (36 atoms, spin-polarised): from 45 s (3×3×3 k-mesh, bands at 22 k-points) to 3.8 min (144 k-points, bands at 122 k-points) on 16 vCPUs (AMD EPYC), summing to 7.7 min.", "r²SCAN+U+SOC single point with band energies (36 atoms, 3×3×3 k-mesh, bands at 22 k-points): 1.7 min on 16 vCPUs (AMD EPYC).", "Together these used 43 vCPU-hours."]}}